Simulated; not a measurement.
{"formula": "Si3N4", "space_group": "Fd-3m", "property": "the elastic constants, and the bulk, shear and Young's moduli, in a hybrid", "method": {"name": "small strains in a hybrid, starting from the crystal as relaxed in PBE0", "program": "dft", "run_in": "PBE0", "as_run": ["The DFT code strained the relaxed crystal in PBE0. Its stresses are corrected for a coarse k-mesh by runs of r²SCAN."], "in_general": "The crystal is strained slightly along each independent direction, in the hybrid that relaxed it and its own magnetic order. Each cell's atoms are relaxed on a coarse k-mesh, and r²SCAN's change of stress on a fine one corrects for that, except in a magnetic or correlated insulator, or where a strain nearly closes r²SCAN's gap. The moduli are Hill's means at 0 K. The DFT code relaxes the crystal and each strained cell's atoms, and gives the stresses. Our own scripts combine them and fit the constants."}, "notes": ["The DFT code strained the relaxed crystal in PBE0. Its stresses are corrected for a coarse k-mesh by runs of r²SCAN."], "structure": {"origin_choice": 2, "cell": {"a": 7.711}, "sites": [["Si", "8a", 0.125, 0.125, 0.125], ["Si", "16d", 0.5, 0.5, 0.5], ["N", "32e", 0.2575, 0.2575, 0.2575]], "relaxed_in": "PBE0", "starting_structure": "a calculated one from the Open Quantum Materials Database"}, "values": {"bulk_modulus_in_GPa": 332, "shear_modulus_in_GPa": 275, "Young's_modulus_in_GPa": 646}, "notes_on_the_results": {"notes": ["Elastic constants in GPa (atoms relaxed under strains of about 1%): C₁₁ = 577, C₁₂ = 209, C₄₄ = 359.", "A polycrystal, by Hill's mean: bulk modulus 332 GPa, shear modulus 275 GPa, Young's modulus 646 GPa, Poisson's ratio 0.18.", "Held at the hybrid's lattice and not its own, and with its atoms relaxed, r²SCAN gives a bulk modulus of 331 GPa and a shear modulus of 278 GPa."]}, "run_times": {"this_calculation": ["r²SCAN relaxation in a fixed cell for the elastic constants (14 atoms, 6×6×6 k-mesh, 3 steps): 7 s on 4 vCPUs (AMD EPYC).", "r²SCAN relaxation in a fixed cell for the elastic constants, 2 runs (14 atoms, 6×6×6 k-mesh): 6 s (3 steps) and 7 s (4 steps) on 16 vCPUs (AMD EPYC).", "PBE0 relaxation in a fixed cell for the elastic constants, 2 runs (14 atoms, 3×3×3 k-mesh, 3 steps): 12 s each on 16 vCPUs (AMD EPYC).", "r²SCAN single point for the elastic constants, 4 runs (14 atoms): from 3 s (3×3×3 k-mesh) to 6 s (6×6×6 k-mesh) on 4 vCPUs (AMD EPYC), summing to 17 s.", "Together these used 11 vCPU-minutes."]}}